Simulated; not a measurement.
{"formula": "Ra3ZnGe2O8", "space_group": "P-3m1", "property": "orbital make-up of the electronic states", "method": {"name": "r²SCAN, with Löwdin's projections of the states", "program": "our DFT code", "known_error": "In our tests on 61 crystals, our DFT code and VASP agreed within 0.05 eV on a centre and 1 point on a share nine times in ten, but another choice of orbitals often changes a share by 10 to 60% of itself, and typically moves a centre by 0.1 eV, or by 0.3 for an early metal's d and 0.7 for a metal's p."}, "notes": ["Our DFT code projects the states on free atoms' orbitals, made orthogonal by Löwdin's method, and our own script averages over energy, so counts and shares are approximate.", "A shell's centre is the mean energy of the middle 80% of its filled states, over all its element's atoms, and its marks are the means around their 10% and 90% points. Its count includes its share of the bonds, so a formally empty shell has one too.", "What a shell has below the lowest energy that is counted, as in the 2s bands of N, O and F, is left out, so its count can be short.", "In our tests against measurement (in arXiv:1505.05245 and arXiv:2007.11150), r²SCAN put the d states of Zn and Cd 1.6 to 3.2 eV too high.", "Energies are from the valence-band top, and states are counted down to −12 eV, or −17 for Zn 3d and Ge 4s. A shell may have gaps between its marks, so its centre is a mean and needn't be a level. Weight in a distant band can pull a mark far out, and the centre too.", "The shares of the highest filled and the lowest empty state are means over any states that are degenerate with them. Those within 0.3 eV can differ, since a flatter band nearby can outweigh that state.", "The empty d shell of Ra is projected on for the shares, and not for the counts.", "The d shell of Ra is wide enough to take in part of the neighbours' states, so its weight in the filled states can be too high.", "The values leave out spin–orbit coupling.", "The remaining notes are on the crystal's structure and ground state.", "Nearly all the compounds of Ra from which the hull is built are copies of like elements' compounds, so a missing competing phase is likelier than usual.", "The gap in r²SCAN is typically 20 to 30% too narrow, by our tests."], "caution": "Some of these results are doubtful; see the notes after them.", "values": {"filled_shells": {"Zn 3d": {"electrons_per_atom": 10.0, "centre_eV": -4.38, "lower_mark_eV": -5.1, "upper_mark_eV": -2.6}, "Ge 4s": {"electrons_per_atom": 0.5, "centre_eV": -6.32, "lower_mark_eV": -7.7, "upper_mark_eV": -4.2}, "Ge 4p": {"electrons_per_atom": 1.0, "centre_eV": -3.23, "lower_mark_eV": -6.6, "upper_mark_eV": -1.7}, "O 2p": {"electrons_per_atom": 5.2, "centre_eV": -1.54, "lower_mark_eV": -4.9, "upper_mark_eV": -0.3}}, "shares_within_0.3_eV_of_the_valence_band_top_percent": {"O 2p": 94, "Ra 6d": 2, "Zn 3d": 1, "the rest": 3}, "shares_within_0.3_eV_of_the_conduction_band_bottom_percent": {"Ge 4s": 13, "O 2p": 11, "Ra 6d": 1, "the rest": 75}, "shares_of_the_highest_filled_state_percent": {"O 2p": 96, "Ra 6d": 1, "the rest": 3}, "shares_of_the_lowest_empty_state_percent": {"Ge 4s": 13, "O 2p": 8, "the rest": 79}}, "structure": {"cell": {"a": 5.819, "c": 7.576}, "sites": [["Ra", "1a", 0, 0, 0], ["Ra", "2d", "1/3", "2/3", 0.3341], ["Zn", "1b", 0, 0, 0.5], ["Ge", "2d", "1/3", "2/3", 0.7655], ["O", "2d", "1/3", "2/3", -0.0076], ["O", "6i", 0.1697, 0.8303, 0.6764]], "relaxed_in": "r²SCAN", "starting_structure": "a guess, made by putting other elements into a known structure and scaling its cell"}, "ground_state": {"method": "r²SCAN", "program": "our DFT code", "energy_above_hull_meV_per_atom": 53, "magnetic_order": "none"}, "notes_on_the_results": {"notes": ["The rest of the states lies in shells that aren't named, such as most elements' outer s, or in no orbital, as between the atoms. At the conduction-band bottom it is so large that the named shells are a poor description. Most metals' empty p shells aren't projected on, so their neighbours' counts and shares take in part of that weight."]}, "run_times": {"this_property": ["Our DFT code, r²SCAN single point with density of states, 2 runs (14 atoms, 100 k-points, 968-point k-mesh for the density of states): 14 to 27 s each on 16 vCPUs.", "Of these, the runs added for the analysis of the shells (methods run: r²SCAN) used 7.2 vCPU-minutes.", "Of these, the runs added for the analysis of the band edges (methods run: r²SCAN) used 3.7 vCPU-minutes.", "A calculation may also rest on runs that weren't added for it."]}}